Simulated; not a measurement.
{"formula": "Ba3LaRh2O9", "space_group": "P-3m1", "property": "magnetic ordering temperature, exchange couplings and magnons", "method": {"name": "r²SCAN linear response, with a classical Monte Carlo", "program": "The DFT code and UppASD 6.0.2"}, "notes": ["These values belong to the calculated collinear order, which may well not be the real one, and another order would have others.", "The spins are turned slightly, with all the electrons free to relax, and the energy is mapped on E = −Σ J e·e over pairs of unit vectors, so a positive J favours parallel spins.", "The Curie–Weiss temperature is much rougher than an ordering temperature, and can have the wrong sign where couplings compete.", "A coupling's neighbours are the number of such pairs that an atom of its first site has, on average.", "An element's sites are numbered as they come in the structure.", "The remaining notes are on the crystal's structure and ground state.", "Without a U, r²SCAN can turn an insulating oxide or halide with moments into a metal.", "r²SCAN can give a metal moments that are too large, or that the real one lacks, and can choose the wrong order."], "caution": "Some of these results are doubtful; see the notes after them.", "values": {"curie_temperature_K": 306, "mean_field_temperature_K": 606, "curie_weiss_temperature_K": 606, "model_keeps_the_order": true, "magnon_bandwidth_meV": 481, "spin_wave_stiffness_meV_Å2": 396, "exchange_stiffness_pJ_per_m": 2.2, "mean_spins_with_what_they_induce_μB": {"Rh": 1.5}, "chief_couplings": [{"pair": "Rh–Rh", "distance_Å": 4.07, "neighbours": 3, "J_meV": 55.3}, {"pair": "Rh–Rh", "distance_Å": 5.87, "neighbours": 6, "J_meV": -3.2}, {"pair": "Rh–Rh", "distance_Å": 6.14, "neighbours": 3, "J_meV": 3.6}]}, "structure": {"cell": {"a": 5.872, "c": 7.363}, "sites": [["Ba", "1a", 0, 0, 0], ["Ba", "2d", "1/3", "2/3", 0.31], ["La", "1b", 0, 0, 0.5], ["Rh", "2d", "1/3", "2/3", 0.8473], ["O", "3e", 0.5, 0, 0], ["O", "6i", 0.1801, 0.8199, 0.6921]], "relaxed_in": "r²SCAN", "starting_structure": "a calculated one from the Alexandria database"}, "ground_state": {"method": "r²SCAN", "program": "dft", "energy_above_hull_meV_per_atom": 8, "magnetic_order": "ferromagnetic"}, "notes_on_the_results": {"notes": ["An oxide or a halide without a gap is often a false metal, whose couplings can be far from the real crystal's.", "In this calculation it is a metal. The moment on O1 (0.23 μB) counts as induced, and not as a spin. Induced moments are by Hirshfeld's partitioning.", "All of one atom's couplings add up to: Rh +157 meV. The model fades them out between 12 and 24 Å, and each sum is of the faded ones, though the chief couplings are given whole.", "In the model this order is stable against every small turn, so no spiral, canting or other order lies lower.", "The magnons are from linear spin-wave theory without anisotropy. Their stiffness is the geometric mean of three principal values that run from 230 to 520 meV Å². The higher magnons would be broadened by the electrons' spin flips.", "The response is on a k-mesh of 525 points, with a smearing of 0.1 eV.", "A metal's distant couplings converge slowly. In our test on 142 metals of up to 16 atoms, by the force theorem, a k-mesh 1.5 times as fine, with the couplings faded out by 36 Å, changed the mean-field temperature by a median 1%. It changed those stiffnesses and magnon speeds that we would give as values by a median 3%, and one in ten by over 14%, and it reversed the order's stability against small turns in 9 of the metals.", "The remaining notes are on the crystal's structure and ground state.", "The Rh ions lie on a symmetry axis and, by a rough count from the net moment, may have their d level partly filled. Uniform strains that split it led to no clearly lower state, but no run started from a Jahn–Teller distortion that alternates from ion to ion. So r²SCAN could have missed a gap that needs such a distortion, or an order of the orbitals or charges.", "The ground state leaves out spin–orbit coupling, which is strong on Rh, and can change or remove the moments, and with them the order and any gap."]}, "run_times": {"this_property": ["r²SCAN single point with exchange couplings (15 atoms, 525 k-points, spin-polarised): 11 min on 8 vCPUs (Intel Xeon).", "UppASD, classical Heisenberg Monte Carlo temperature scan with the model's ground state and spin waves (2 spins and 513 couplings per cell, supercells of some thousands of spins): 3.2 min on 2 vCPUs (AMD EPYC).", "Together these used 93 vCPU-minutes."]}}